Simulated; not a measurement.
{"formula": "Ti2I3Cl3", "space_group": "Amm2", "property": "band gap", "method": {"name": "HSE06, without phonons or spin–orbit coupling, but for the values that name the coupling", "program": "dft", "known_error": "In our tests on 44 magnetic insulators of 3d metals, HSE06 missed the measured gap, mostly an edge of absorption, by 0.7 eV on average, and was usually too wide."}, "notes": ["Whether the gap is direct is judged in the zone of the magnetic cell, which is twice as large as the crystal's primitive cell and folds its bands.", "HSE06 can hold up moments and open a false gap in a compound that is really a metal, as many with one d electron or a mixed valence are.", "That is with the moments along c, and is only an estimate, since a magnet's band edges may be other states in the two methods.", "The remaining notes are on the crystal's structure and ground state.", "r²SCAN+U+rVV10 can choose the wrong magnetic order, or give one to a crystal that really has none.", "A U can give moments to a compound with one d electron that really has none, as it does the metal SrVO₃, and VO₂, whose ions really pair."], "structure": {"cell": {"a": 6.215, "b": 11.809, "c": 6.922}, "sites": [["Ti", "4c", 0.2462, 0, 0], ["I", "2a", 0, 0, 0.3381], ["I", "4e", 0.5, 0.171, 0.1588], ["Cl", "2b", 0.5, 0, 0.7264], ["Cl", "4d", 0, 0.1388, 0.8571]], "relaxed_in": "r²SCAN+U+rVV10 (U = 1.4 eV on Ti)", "starting_structure": "a calculated one from the Open Quantum Materials Database"}, "values": {"band_gap_eV": 2.24, "gap_type": "direct", "least_direct_gap_eV": 2.24, "band_gap_with_spin_orbit_eV": 2.2, "sizes_of_the_largest_moments_within_atomic_spheres_μB": {"Ti": 0.76}}, "ground_state": {"method": "r²SCAN+U+rVV10", "program": "dft", "energy_above_hull_meV_per_atom": 49, "band_gap_eV": 1.42, "band_gap_with_spin_orbit_eV": 1.38, "magnetic_order": "antiferromagnetic"}, "notes_on_the_results": {"notes": ["The gap with spin–orbit coupling is HSE06's, less the 0.04 eV that the coupling takes from the gap in r²SCAN+U+rVV10 on this structure."]}, "run_times": {"this_property": ["HSE06 single point with band energies (16 atoms, 18 k-points, bands at 8 k-points, spin-polarised): 47 s on 16 vCPUs (AMD EPYC)."]}}